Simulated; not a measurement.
{"formula": "C15H10ClFO", "space_group": "P-1", "property": "effective masses", "method": {"name": "r²SCAN+rVV10 without spin–orbit coupling or phonons, as the bare bands' conductivity masses, averaged over each edge's carriers at 300 K", "program": "The DFT code and BoltzTraP2 26.3.1"}, "notes": ["A carrier's mass is the harmonic mean over directions.", "The distance to the next band is the least at one k-point, among the states within 0.1 eV of the edge.", "A density-of-states mass gives the effective density of states at 300 K, and can lie under the conductivity mass where a band isn't parabolic.", "Values are capped at 50 mₑ. A heavier mass is only rough, and the interpolation's noise can make it far too light.", "Coordinates of k are in the reciprocal axes of the conventional cell.", "The remaining notes are on the crystal's structure and ground state.", "In a crystal of molecules, the gap in r²SCAN+rVV10 was typically 35 to 45% narrower than by G₀W₀ in our tests."], "structure": {"cell": {"a": 5.838, "b": 7.377, "c": 13.299, "alpha": 82.2, "beta": 85.01, "gamma": 82.29}, "sites": [["C", "2i", 0.0092, 0.0245, 0.1652], ["C", "2i", 0.0697, 0.0961, 0.6603], ["C", "2i", 0.132, 0.0647, 0.7606], ["C", "2i", 0.1327, 0.958, 0.3667], ["C", "2i", 0.1966, 0.5771, 0.7291], ["C", "2i", 0.2152, 0.0816, 0.1899], ["C", "2i", 0.2385, 0.4888, 0.8259], ["C", "2i", 0.2734, 0.046, 0.2915], ["C", "2i", 0.3324, 0.2388, 0.0177], ["C", "2i", 0.3572, 0.582, 0.2281], ["C", "2i", 0.3792, 0.5801, 0.6556], ["C", "2i", 0.371, 0.1726, 0.1151], ["C", "2i", 0.3971, 0.4981, 0.3256], ["C", "2i", 0.4624, 0.4085, 0.8481], ["C", "2i", 0.4809, 0.6853, 0.0495], ["H", "2i", 0.0419, 0.9491, 0.9123], ["H", "2i", 0.0261, 0.6428, 0.71], ["H", "2i", 0.0966, 0.4859, 0.8842], ["H", "2i", 0.1805, 0.9302, 0.4445], ["H", "2i", 0.1666, 0.2362, 0.9873], ["H", "2i", 0.1853, 0.6451, 0.2095], ["H", "2i", 0.2884, 0.1123, 0.7797], ["H", "2i", 0.2608, 0.4949, 0.3864], ["H", "2i", 0.4316, 0.0893, 0.3119], ["H", "2i", 0.4618, 0.8108, 0.8595], ["O", "2i", 0.2802, 0.7016, 0.0241], ["Cl", "2i", 0.2487, 0.2065, 0.5677], ["F", "2i", 0.3363, 0.6618, 0.5609]], "relaxed_in": "r²SCAN+rVV10", "starting_structure": "a measured one from the Crystallography Open Database"}, "values": {"electron_mass_mₑ": 7.8, "electron_masses_by_direction_mₑ": {"at 10° from [1−10]": 3.9, "at 24° from [110]": 8.6, "at 4° from the normal to the ab plane": "over 50"}, "electron_density_of_states_mass_mₑ": 6.2, "effective_density_of_conduction_states_at_300_K_per_cm3": 3.9e+20, "conduction_bottom_at": "zone-boundary point k = (0.5, 0.5, 0.5)", "distance_to_the_next_conduction_band_eV": 0.38, "hole_mass_mₑ": 5.3, "hole_masses_by_direction_mₑ": {"at 15° from b": 2.4, "at 30° from the normal to the bc plane": 8.9, "at 14° from [1−11]": 28}, "hole_density_of_states_mass_mₑ": 4.6, "effective_density_of_valence_states_at_300_K_per_cm3": 2.5e+20, "valence_top_at": "zone-boundary point k = (0.5, 0.5, 0)", "distance_to_the_next_valence_band_eV": 0.22}, "ground_state": {"method": "r²SCAN+rVV10", "program": "dft", "energy_above_hull_meV_per_atom": 231, "magnetic_order": "none"}, "notes_on_the_results": {"notes": ["The conduction band comes within 0.02 eV of its bottom at the zone-boundary point k = (0.5, 0.5, 0) too.", "Electrons, whose edge lies at the zone-boundary point k = (0.5, 0.5, 0.5): 3.89 mₑ at 10° from [1−10], 8.58 at 24° from [110] and 78 at 4° from the normal to the ab plane, with a harmonic mean of 7.76. Their band comes within 0.02 eV of that edge at the zone-boundary point k = (0.5, 0.5, 0), where the gap counts as direct. Their density-of-states mass, with all bands and valleys, is 6.20 mₑ. At the edge's own wavevector, the next band lies 0.56 eV higher. Among the states within 0.1 eV of the edge, that vertical distance falls to about 0.38 eV."], "on_the_method": {"known_error": "We have no test on crystals of molecules or on bands as narrow as its electrons' and holes', whose masses depend strongly on the functional, and whose real carriers often hop as small polarons."}}, "run_times": {"this_property": ["r²SCAN+rVV10 single point with band energies, 4 runs (56 atoms, 18 k-points): from 15 s (bands at 58 k-points) to 60 s (bands at 273 k-points) on 16 vCPUs, summing to 3.1 min.", "BoltzTraP2, band interpolation and Boltzmann transport (56 atoms, 6 bands, 303 irreducible k-points): 3 s on 4 vCPUs (AMD EPYC).", "Together these used 50 vCPU-minutes."]}}